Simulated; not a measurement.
{"formula": "Ba2AlIr3O12", "space_group": "R-3m", "property": "Mössbauer parameters", "of": {"nucleus": "193Ir"}, "method": {"name": "r²SCAN", "program": "dft", "known_error": "These runs use the DFT code's usual PAW data, as the ground state did."}, "notes": ["The hyperfine field rests on the calculated magnetic order, leaves out its orbital and dipolar parts, which can be as large, and isn't given as a value. It has hardly been tested at this nucleus, and may be several times off.", "Spin–orbit coupling is left out, which can move the gradients at and beside Ir. In our tests it moved some heavy elements' by next to nothing, and Bi's in Bi₂Se₃ by over half.", "The gradients are those of the magnetic state, whose order, uneven filling of the orbitals or slight distortion can give a site a gradient or an asymmetry that the structure's symmetry forbids.", "The gradient at Ir depends on how its open d shell is filled, which spin–orbit coupling, left out here, can change. In our tests on four salts of Fe with nearly degenerate d orbitals, the splittings were mostly 1.6 to 3 times too large.", "A range runs over a site's atoms, which the magnetic state makes differ.", "The remaining notes are on the crystal's structure and ground state.", "Without a U, r²SCAN can turn an insulating oxide or halide with moments into a metal.", "The magnetic orders were compared without spin–orbit coupling, which is strong on Ir, and can change which is lowest.", "r²SCAN can give a metal moments that are too large, or that the real one lacks, and can choose the wrong order."], "caution": "The crystal's structure or ground state is in some doubt; see the notes after the results.", "values": {"sites": {"Ir": {"isomer_shift_mm_per_s": {"from": 0.42, "to": 0.59}, "quadrupole_splitting_mm_per_s": {"from": -3.86, "to": -3.07}, "Vzz_1e21_V_per_m2": {"from": -24.8, "to": -19.8}, "asymmetry": {"from": 0.22, "to": 0.26}, "Vzz_axis": "towards a neighbouring O", "contact_hyperfine_field_T": null}}}, "structure": {"cell": {"a": 7.112, "c": 16.808}, "sites": [["Ba", "6c", 0, 0, 0.3499], ["Al", "3a", 0, 0, 0], ["Ir", "9d", 0.5, 0, 0.5], ["O", "18h", 0.1249, 0.8751, 0.9396], ["O", "18h", 0.1318, 0.8682, 0.2014]], "relaxed_in": "r²SCAN", "starting_structure": "a calculated one from the Alexandria database"}, "ground_state": {"method": "r²SCAN", "program": "dft", "energy_above_hull_meV_per_atom": 77, "magnetic_order": "antiferromagnetic", "kind_of_order_is_decided_in_this_method": false}, "notes_on_the_results": {"notes": ["The parameters are for atoms at rest. Velocities are for the γ ray of 73 keV. The splitting has the sign of eQVzz, for the ground level's tabulated quadrupole moment Q of +751 mb (Stone, IAEA, INDC(NDS)-0833, 2021).", "At Ir the calculation gives a contact hyperfine field of size 69.9 to 76.5 T.", "By Löwdin's projections in the DFT code, Ir's d orbitals hold 6.60 electrons, and dxy + dx²−y² − (dxz + dyz)/2 − dz² is +0.15, with z along the axis of Vzz. These counts move charge from anions to cations, so they compare only between sites with like neighbours, and to about 0.03 electron. A positive imbalance makes Vzz more positive, but uneven p orbitals, which aren't counted, often outweigh it.", "The isomer shift is against Ir metal, from the density at the nucleus by a straight line that is fitted to the measured shifts of 7 sites. So few sites make the known error itself unsure, and five of them are complex ions, which we calculated in salts of our own choice.", "The remaining notes are on the crystal's structure and ground state.", "In its magnetic order, a distortion shifts atoms by up to 0.10 Å, which is averaged out in the structure that is given.", "Spin–orbit coupling takes the ground state's density of states at the Fermi level from 0.11 to 0.19 per eV per atom."]}, "run_times": {"this_property": ["r²SCAN single point with electric field gradients (36 atoms, 240 k-points, spin-polarised): 3.5 min on 16 vCPUs (Intel Xeon).", "r²SCAN single point with electric field gradients on a coarser k-mesh as a check (36 atoms, 108 k-points, spin-polarised): 2.6 min on 16 vCPUs (Intel Xeon).", "r²SCAN single point (36 atoms, 256 k-points, spin-polarised): 1.9 min on 16 vCPUs (AMD EPYC).", "Together these used 2.1 vCPU-hours."]}}